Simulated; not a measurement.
{"formula": "MgPd4Ag3", "space_group": "I4/mmm", "property": "optical response and colour of a metal", "method": {"name": "r²SCAN", "program": "dft", "known_error": "In our tests on 21 metals, its reflectance near 633 nm missed the measured one by 4 percentage points in the median, but by 19 to 28 in copper, TiN and AuAl₂, and in an earlier test by 38 in VN."}, "notes": ["The spectrum is that of independent particles, without local fields or spin–orbit coupling. The free electrons' damping isn't calculated, but taken as 0.1 eV. The transitions between bands are smeared by 0.1 eV, and their lifetimes, which would smooth peaks and dips, are left out.", "A reflectance is a flat surface's at normal incidence, and the colour is that of its mirror reflection in daylight. They and ε are means over polarisations. The film is free-standing and has that mean ε, and the sunlight is AM1.5G. The sphere is far smaller than the wavelength, and a value for a range is a mean over photon energy.", "r²SCAN puts the filled d bands of Ag too high, so any transitions from them begin too low, in a true metal by some tenths of an eV.", "The lowest plasmon is taken as the first energy at which ε₁ rises through zero with an ε₂ under 2, or under 5 if that zero is sharp."], "structure": {"cell": {"a": 4.098, "c": 15.148}, "sites": [["Mg", "2a", 0, 0, 0], ["Pd", "8g", 0, 0.5, 0.1221], ["Ag", "2b", 0, 0, 0.5], ["Ag", "4e", 0, 0, 0.2501]], "relaxed_in": "r²SCAN", "starting_structure": "a calculated one from the Alexandria database"}, "values": {"unscreened_plasma_energy_of_free_electrons_eV": 5.47, "polarisation_of_plasmon_and_onset": "none, as they are those of the mean ε", "lowest_plasmon_eV": null, "interband_onset_eV": null, "reflectance_percent": {"450 nm": 53, "550 nm": 56, "633 nm": 59, "650 nm": 59}, "permittivity_at_633_nm": {"ε1": -6.2, "ε2": 17}, "interband_ε2": {"0.5 eV": 75, "0.75 eV": 39, "1 eV": 21, "1.25 eV": 16, "1.5 eV": 15, "2 eV": 16, "3 eV": 9.8, "5 eV": 4.5}, "plasmonic_quality_−ε1/ε2_at_633_nm": 0.36, "colour_CIELAB": {"L*": 80, "a*": 1, "b*": 4, "C*": 4}, "sunlight_absorbed_by_an_opaque_piece_percent": 35, "daylight_through_a_10_nm_film_percent": 30, "width_of_hyperbolic_range_eV": 0.0, "absorption_of_a_small_sphere_in_water_um2_per_um3": {"400 to 700 nm": 21, "700 to 1350 nm": 6.4}, "mean_interband_ε2_from_800_to_2500_nm": 30}, "ground_state": {"method": "r²SCAN", "program": "dft", "energy_above_hull_meV_per_atom": 19, "magnetic_order": "none"}, "notes_on_the_results": {"notes": ["The mean ε₁ first rises through zero at 6.86 eV, but with an ε₂ of 2.4 that is too damped to count as a plasmon. With such a loss a zero counts only if its width is under a fifth of its energy, and this one's width is more than that energy. The mean ε has no plasmon up to 24 eV.", "The mean ε₂ of the transitions between bands is already over 1 at 0.3 eV, the lowest energy that is looked at, so no onset is given.", "The absorption of a small sphere of it in water has no strong, clear peak between 0.5 and 5 eV, but rises to 101 μm² per μm³ by 5 eV. The sphere's plasmon needs ε₁ near −3.5 and a small ε₂."]}, "run_times": {"this_property": ["r²SCAN single point with independent-particle optics (8 atoms, 512 k-points, 129 bands, k·p interpolation between the k-points): 1.7 min on 4 vCPUs (AMD EPYC)."]}}